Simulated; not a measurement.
{"formula": "Hf2TiCo2Pd2As4", "space_group": "Pm", "property": "relaxed structure and formation energy", "method": {"name": "r²SCAN", "program": "dft", "known_error": "On magnetic metals in our tests, it missed measured formation enthalpies by 0.08 eV per atom and volumes by 2% on average. Its competing phases and elements may have used any of our builds. Put on one zero, their energies agreed within 0.13 meV per atom in nine of ten, but about one magnetic run in fifty ended in another state."}, "notes": ["A learned potential took the relaxation's first steps, and DFT finished it. No distortion of lower symmetry was looked for, except any that an order of spins or orbitals brings, so the crystal may be unstable against one.", "The values with spin–orbit coupling rest on a further run, with no atom moved and the spins started along c. All the others leave it out.", "The hull is built from a list of measured and predicted phases of these elements, in the same method. Most of those were relaxed by a learned potential and then loosely by DFT, which in a few left the potential's cell as it was.", "In our tests the cohesive energies of 22 transition metals missed by 0.4 eV per atom on average, and a compound carries its elements' errors in proportion.", "The states at the Fermi level are averaged over about 0.1 eV.", "A label such as Hf1 counts that element's sites, in the structure's order.", "Our list of phases has no other structure of this formula, so none was compared.", "r²SCAN puts the magnetic metals Cr, Fe and Co too low in energy beside many of their compounds, so one that has been made can seem unstable, most of all where that element is among its competing phases. In our tests, the formation energies of CoSb, Co₂P, Zr₂Co, HfCo₂, FeGe, FeSi and Cr₃Si lay about 0.1 to 0.2 eV per atom above measured ones, but those of Pt's alloys with Cr or Fe (CrPt₃, FePt, FePt₃ and Fe₃Pt) lay about as far below.", "r²SCAN can give a metal moments that are too large, or that the real one lacks, and can choose the wrong order."], "structure": {"cell": {"a": 6.378, "b": 3.844, "c": 7.312, "beta": 91.76}, "sites": [["Hf", "1a", 0, 0, 0], ["Hf", "1b", 0.065, 0.5, 0.6101], ["Ti", "1a", 0.5109, 0, 0.1316], ["Co", "1a", 0.9058, 0, 0.3597], ["Co", "1b", 0.1601, 0.5, 0.2494], ["Pd", "1a", 0.3852, 0, 0.7387], ["Pd", "1b", 0.6932, 0.5, 0.8731], ["As", "1a", 0.2799, 0, 0.4083], ["As", "1a", 0.7741, 0, 0.6572], ["As", "1b", 0.2936, 0.5, 0.9535], ["As", "1b", 0.7803, 0.5, 0.2231]], "relaxed_in": "r²SCAN", "before_relaxation": {"source": "a calculated one from the Open Quantum Materials Database", "space_group": "Pm", "cell": {"a": 6.365, "b": 3.87, "c": 7.369, "beta": 91.74}, "sites": [["Hf", "1a", 0, 0, 0], ["Hf", "1b", 0.0626, 0.5, 0.6099], ["Ti", "1a", 0.5095, 0, 0.1309], ["Co", "1a", 0.9053, 0, 0.3571], ["Co", "1b", 0.1607, 0.5, 0.2514], ["Pd", "1a", 0.3803, 0, 0.7383], ["Pd", "1b", 0.695, 0.5, 0.8747], ["As", "1a", 0.2817, 0, 0.4073], ["As", "1a", 0.7707, 0, 0.656], ["As", "1b", 0.2943, 0.5, 0.9548], ["As", "1b", 0.7751, 0.5, 0.2292]]}}, "values": {"formation_energy_eV_per_atom": -0.729, "energy_above_hull_meV_per_atom": 64, "cohesive_energy_eV_per_atom": 4.96, "band_gap_eV": 0.0, "states_at_fermi_level_per_eV_per_atom": 0.51, "unenhanced_sommerfeld_coefficient_mJ_per_K2_per_mol_of_atoms": 1.21, "density_g_per_cm3": 9.59, "volume_Å3_per_atom": 16.29, "magnetic_order": "ferromagnetic", "kind_of_order_is_decided_in_this_method": true, "net_moment_μB_per_formula_unit": 1.4, "formation_energy_with_spin_orbit_eV_per_atom": -0.727, "band_gap_with_spin_orbit_eV": 0.0, "states_at_fermi_level_with_spin_orbit_per_eV_per_atom": 0.51, "dimensions_of_bonding": 3, "is_polar": true, "nearest_neighbours_Å": {"Co–As": 2.3, "Pd–As": 2.49, "Ti–As": 2.54, "Hf–As": 2.7}, "neighbours": {"Hf1": "5 As (2 at 2.71, 1 at 2.85 and 2 at 2.91 Å), 3 Co (1 at 2.72 and 2 at 2.82 Å), 3 Pd (2 at 2.88 and 1 at 3.16 Å), 2 Ti at 3.29 and 3.37 Å and 2 Hf at 3.47 Å [1 more As at 3.43 Å]", "Hf2": "5 As (2 at 2.70, 2 at 2.81 and 1 at 2.86 Å), 3 Co (1 at 2.72 and 2 at 2.82 Å), 3 Pd (2 at 2.94 and 1 at 3.10 Å) and 2 Hf at 3.47 Å [1 more As at 3.31 Å]", "Ti": "5 As (1 at 2.54, 2 at 2.65 and 2 at 2.68 Å), 3 Pd at 2.96 Å, 3 Co (1 at 2.98 and 2 at 3.09 Å) and 2 Hf at 3.29 and 3.37 Å", "Co1": "4 As (2 at 2.30, 1 at 2.36 and 1 at 2.40 Å), 2 Co at 2.66 Å, 3 Hf (1 at 2.72 and 2 at 2.82 Å) and 1 Ti at 2.98 Å [CoAs₄ tetrahedron, angles 104 to 114°]", "Co2": "4 As (1 at 2.35, 2 at 2.36 and 1 at 2.42 Å), 2 Co at 2.66 Å, 3 Hf (1 at 2.72 and 2 at 2.82 Å) and 2 Ti at 3.09 Å [CoAs₄ tetrahedron]", "Pd1": "4 As (1 at 2.49, 2 at 2.56 and 1 at 2.57 Å), 2 Pd at 2.90 Å, 3 Hf (2 at 2.94 and 1 at 3.16 Å) and 1 Ti at 2.96 Å", "Pd2": "4 As (2 at 2.55, 1 at 2.60 and 1 at 2.63 Å), 3 Hf (2 at 2.88 and 1 at 3.10 Å), 2 Pd at 2.90 Å and 2 Ti at 2.96 Å", "As1": "3 Co (2 at 2.36 and 1 at 2.40 Å), 1 Pd at 2.49 Å, 1 Ti at 2.54 Å and 2 Hf at 2.81 Å", "As2": "1 Co at 2.36 Å, 3 Pd (2 at 2.55 and 1 at 2.57 Å) and 3 Hf (2 at 2.70 and 1 at 2.85 Å)", "As3": "1 Co at 2.35 Å, 3 Pd (2 at 2.56 and 1 at 2.63 Å), 2 Ti at 2.68 Å and 3 Hf (2 at 2.71 and 1 at 2.86 Å)", "As4": "3 Co (2 at 2.30 and 1 at 2.42 Å), 1 Pd at 2.60 Å, 2 Ti at 2.65 Å and 2 Hf at 2.91 Å"}, "shortest_distances_of_other_pairs_Å": {"Ti–Ti": 3.84, "Co–Pd": 3.99}, "lowest_mixture_of_other_formulas": [{"formula": "TiCoAs", "space_group": "F-43m", "share_of_atoms": 0.273, "formation_energy_eV_per_atom": -0.859, "structure_is_by_analogy": true}, {"formula": "HfPd3", "space_group": "P6_3/mmc", "share_of_atoms": 0.242, "formation_energy_eV_per_atom": -0.881, "structure_is_from": "the Materials Project"}, {"formula": "CoAs2", "space_group": "P2_1/c", "share_of_atoms": 0.227, "formation_energy_eV_per_atom": -0.277, "structure_is_from": "the Materials Project"}, {"formula": "HfAs", "space_group": "P6_3/mmc", "share_of_atoms": 0.212, "formation_energy_eV_per_atom": -1.151, "structure_is_from": "the Materials Project"}, {"formula": "HfCoAs", "space_group": "F-43m", "share_of_atoms": 0.045, "formation_energy_eV_per_atom": -0.818, "structure_is_from": "Alexandria"}], "energy_above_that_mixture_meV_per_atom": 64}, "notes_on_the_results": {"notes": ["Through its 5 As, Hf1 shares edges with 4 Hf, 2 Ti, 3 Co and 3 Pd, and corners with 4 Ti, 3 Co and 5 Pd. Through its 5 As, Hf2 shares edges with 4 Hf, 3 Co and 3 Pd, and corners with 4 Ti, 3 Co and 5 Pd. Through its 5 As, Ti shares edges with 2 Hf, 2 Ti, 3 Co and 3 Pd, and corners with 8 Hf, 5 Co and 3 Pd. Through its 4 As, Co1 shares edges with 3 Hf, 1 Ti and 2 Co, and corners with 3 Hf, 3 Ti, 2 Co (Co–As–Co 114°) and 6 Pd. Through its 4 As, Co2 shares edges with 3 Hf, 2 Ti and 2 Co, and corners with 3 Hf, 2 Ti, 2 Co (Co–As–Co 109°) and 6 Pd. Through its 4 As, Pd1 shares edges with 3 Hf, 1 Ti and 2 Pd, and corners with 5 Hf, 3 Ti, 6 Co and 2 Pd (Pd–As–Pd 97°). Through its 4 As, Pd2 shares edges with 3 Hf, 2 Ti and 2 Pd, and corners with 5 Hf, 6 Co and 2 Pd (Pd–As–Pd 98°).", "The formation energy is relative to hcp Hf, ω-Ti (lower in r²SCAN than its usual form), ferromagnetic fcc Co (lower in r²SCAN than its usual form), fcc Pd (ferromagnetic in r²SCAN, unlike the real metal; the moments lower that metal by about 10 meV per Pd atom) and black As (not its usual form)."]}, "run_times": {"relaxation_and_ground_state": ["The learned potential PET-OMat, first guess at the structure, which DFT may not use (11 atoms): 11 s on 4 vCPUs (AMD EPYC).", "r²SCAN single point, 2 runs (11 atoms): 40 s (48 k-points, spin-polarised) and 43 s (240 k-points, light settings) on 4 vCPUs (Intel Xeon).", "r²SCAN single point, 17 runs (spin-polarised): from 22 s (11 atoms, 240 k-points, light settings) to 9.0 min (22 atoms, 128 k-points, light settings) on 16 vCPUs (Intel Xeon), summing to 44 min.", "r²SCAN relaxation, 3 runs (spin-polarised): from 56 s (11 atoms, 210 k-points, 6 steps) to 11 min (44 atoms, 64 k-points, 5 steps) on 16 vCPUs (Intel Xeon), summing to 13 min.", "r²SCAN single point, 3 runs (spin-polarised, light settings): from 2.7 min (11 atoms, 240 k-points) to 6.1 min (22 atoms, 120 k-points) on 16 vCPUs (Intel Xeon), summing to 13 min.", "r²SCAN single point with band energies (11 atoms, 512 k-points, bands at 343 k-points, spin-polarised): 2.3 min on 16 vCPUs (Intel Xeon).", "r²SCAN single point with density of states (11 atoms, 96 k-points, 768-point k-mesh for the density of states, spin-polarised): 71 s on 16 vCPUs (Intel Xeon).", "r²SCAN+SOC single point with density of states (11 atoms, 96 k-points, 768-point k-mesh for the density of states): 2.3 min on 16 vCPUs (Intel Xeon).", "Together these used 21 vCPU-hours."]}}